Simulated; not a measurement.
{"formula": "Hg3CdSe4", "space_group": "Pmn2_1", "property": "a calculation that gave no result", "of": {"calculation": "the electrons' response", "settings": {"functional": "hse06"}}, "method": {"name": "the electrons' response in HSE06, for the crystal as relaxed in r²SCAN+rVV10", "program": "dft"}, "notes": ["The remaining notes are on the crystal's structure and ground state.", "The ground state's two gaps alone don't show whether spin–orbit coupling has inverted the bands."], "caution": "The crystal's structure or ground state is in some doubt; see the notes after the results.", "structure": {"cell": {"a": 8.668, "b": 7.508, "c": 7.099}, "sites": [["Hg", "2a", 0, 0.1659, 0], ["Hg", "4b", 0.2498, 0.333, 0.4986], ["Cd", "2a", 0, 0.8332, 0.5004], ["Se", "2a", 0, 0.1648, 0.6243], ["Se", "2a", 0, 0.8325, 0.1273], ["Se", "4b", 0.249, 0.6671, 0.6234]], "relaxed_in": "r²SCAN+rVV10", "starting_structure": "a calculated one from the Alexandria database"}, "ground_state": {"method": "r²SCAN+rVV10", "program": "dft", "energy_above_hull_meV_per_atom": 25, "magnetic_order": "none"}, "notes_on_the_results": {"notes": ["The hybrid's run starts from a semilocal one with whole bands filled, and that did not reach self-consistency, as can happen where it has no gap.", "The remaining notes are on the crystal's structure and ground state.", "The ground state's bands, in r²SCAN+rVV10, touch or overlap only slightly, and that functional can close a real gap."]}, "run_times": {"this_calculation": ["HSE06 single point (16 atoms, 3×3×3 k-mesh): 71 s on 16 vCPUs (AMD EPYC).", "HSE06 DFPT permittivity and Born charges with their ground state, with its SCF unconverged, 2 runs (16 atoms, 3×3×3 k-mesh): 57 to 89 s each on 32 vCPUs (AMD EPYC).", "Together these used 97 vCPU-minutes."]}}